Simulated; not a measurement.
{"formula": "Sr2CaO3", "space_group": "P-3m1", "property": "Seebeck coefficient against doping and temperature", "of": {"carriers": "holes"}, "method": {"name": "Boltzmann equation at a constant relaxation time, on r²SCAN's bands with spin–orbit coupling", "program": "The DFT code and BoltzTraP2 26.3.1", "known_error": "In our only tests with gaps over 1 eV in r²SCAN, on three oxides and TiCoSb, whose gaps reach 2.2 eV, it fell short of all 14 measured coefficients, typically by a third. Our checks add no k-points between the lines that a note describes, so a value can occasionally be off by several times what they show, above all where many bands cross near an edge, as in a supercell."}, "notes": ["Each mass is that of one parabolic band with as many holes and the same conductivity or Seebeck coefficient.", "The values without an axis are for grains of all orientations side by side.", "While one sign of carrier conducts, the coefficient depends on how the relaxation time changes with energy, and not on its length. The second set of values has scattering in proportion to the density of states, which in doped crystals missed measurements by more, nearly always falling short, and sometimes had the wrong sign.", "Doping only moves the Fermi level in the static crystal's bands, which is crude at 10²¹ per cm³. Phonon drag and polarons are left out, and whether the crystal can be so doped or so heated isn't calculated.", "The remaining notes are on the crystal's structure and ground state.", "The gap in r²SCAN is typically 20 to 30% too narrow, by our tests."], "caution": "Some of these results are doubtful; see the notes after them.", "values": {"net_doping_per_cm3": [1e+18, 1e+19, 1e+20, 1e+21], "seebeck_coefficient_microvolt_per_K": {"300 K": [674, 477, 289, 138], "600 K": [806, 608, 412, 228], "900 K": [864, 666, 468, 274]}, "seebeck_coefficient_with_scattering_by_density_of_states_microvolt_per_K": {"300 K": [554, 359, 185, 67], "600 K": [692, 495, 301, 130], "900 K": [767, 569, 372, 185]}, "seebeck_coefficient_by_axis_microvolt_per_K": {"a": {"300 K": [678, 481, 291, 140], "600 K": [808, 610, 413, 229], "900 K": [865, 666, 468, 274]}, "c": {"300 K": [667, 470, 285, 135], "600 K": [803, 605, null, null], "900 K": [null, null, null, null]}}, "conductivity_over_relaxation_time_1e18_per_ohm_m_s": {"300 K": [0.015, 0.15, 1.5, 16], "600 K": [0.014, 0.14, 1.4, 14], "900 K": [0.012, 0.12, 1.2, 12]}, "conductivity_over_relaxation_time_by_axis_1e18_per_ohm_m_s": {"a": {"300 K": [0.015, 0.15, 1.5, 16], "600 K": [0.015, 0.15, 1.4, 14], "900 K": [0.012, 0.12, 1.2, 12]}, "c": {"300 K": [0.015, 0.15, 1.5, 15], "600 K": [0.014, 0.14, null, null], "900 K": [null, null, null, null]}}, "fermi_level_below_the_valence_band_top_eV": {"300 K": [-0.12, -0.06, 0.01, 0.1], "600 K": [-0.32, -0.2, -0.08, 0.05], "900 K": [-0.56, -0.38, -0.2, -0.01]}, "conductivity_mass_in_electron_masses": {"300 K": [1.9, 1.9, 1.9, 1.8], "600 K": [2.0, 2.0, 2.0, 2.0], "900 K": [2.3, 2.3, 2.3, 2.4]}, "seebeck_mass_in_electron_masses": {"300 K": [4.1, 4.1, 4.3, 5.5], "600 K": [5.6, 5.6, 5.7, 6.1], "900 K": [5.9, 5.9, 5.9, 6.0]}, "highest_power_factor_over_relaxation_time_1e10_W_per_m_K2_s": {"300 K": 30, "600 K": 73, "900 K": 89}, "doping_at_that_power_factor_per_cm3": {"300 K": 1e+21, "600 K": 1e+21, "900 K": 1e+21}, "seebeck_coefficient_at_that_power_factor_microvolt_per_K": {"300 K": 138, "600 K": 228, "900 K": 274}, "gap_of_these_bands_eV": 3.83}, "structure": {"cell": {"a": 3.561, "c": 8.746}, "sites": [["Sr", "2d", "1/3", "2/3", 0.327], ["Ca", "1a", 0, 0, 0], ["O", "1b", 0, 0, 0.5], ["O", "2d", "1/3", "2/3", 0.8459]], "relaxed_in": "r²SCAN", "starting_structure": "a calculated one from the Open Quantum Materials Database"}, "ground_state": {"method": "r²SCAN", "program": "dft", "energy_above_hull_meV_per_atom": 25, "magnetic_order": "none"}, "notes_on_the_results": {"notes": ["The bands have a gap of 3.83 eV, against a gap of 3.85 eV without spin–orbit coupling.", "Within 0.3 eV of their top, the valence bands have maxima at Γ (one valley), at Γ (one valley, 0.02 eV lower), at Γ (one valley, 0.07 eV lower), at M (3 valleys, 0.17 eV lower) and further off at other points. Valleys with a barrier of under 15 meV between them count as one. Where two bands cross, the interpolation can make the crossing look like a valley.", "The sums count the calculated bands' states within 1.2 eV of the band edges, with BoltzTraP2's limit on the Fermi function's argument (fd._FD_XMAX) set to 60. For the second set, our script finds the mean squared velocity at each energy in bins of 0.005 meV, on up to eight randomly shifted k-meshes.", "BoltzTraP2 interpolated the bands from 432 k-points that symmetry leaves distinct, and misses further points near the edges by about 2 meV. The crystal's lattice planes lie up to 8.7 Å apart, so each k-point near a band edge was put on a line of 20 across the zone, at right angles to those planes. As a check, the sums were repeated with lines of half as many, and with a Fourier series that is smoother from one line to the next, each time with other random shifts. That changes the given tables of Seebeck coefficients and conductivities by 5% or less, with a coefficient's size taken as at least 86 μV/K and at most 500. Any that it changes by over 5%, or doesn't give, is null, as is an axis's coefficient wherever its conductivity is. So is any mass or power factor that rests on one, or itself changes by over 10%, or whose best doping isn't settled.", "The highest power factor is sought among the dopings of 10¹⁷ to 10²¹ per cm³ that give the coefficient the carriers' own sign, and leave the Fermi level within 0.5 eV of the gap. At 300, 600 and 900 K it is still rising at one of those limits."]}, "run_times": {"this_property": ["r²SCAN+SOC single point with band energies, 2 runs (6 atoms, 144 k-points): 7 s (bands at 60 k-points) and 12 s (bands at 98 k-points) on 16 vCPUs (AMD EPYC).", "r²SCAN+SOC single point with band energies, 2 runs (6 atoms, 144 k-points, bands at 160 k-points): 41 to 42 s each on 4 vCPUs (Intel Xeon).", "BoltzTraP2, band interpolation and Boltzmann transport, 3 runs (6 atoms, 10 bands): from 14 s (222 irreducible k-points) to 22 s (432 irreducible k-points) on 4 vCPUs (AMD EPYC), summing to 57 s.", "BoltzTraP2, band interpolation and search for valleys (6 atoms, 10 bands, 118 irreducible k-points): 2 s on 4 vCPUs (AMD EPYC).", "Together these used 15 vCPU-minutes."]}}